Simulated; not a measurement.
{"formula": "Pb5Cu(SeO3)4Cl4", "space_group": "C2/c", "property": "electric field gradients and quadrupole couplings", "method": {"name": "r²SCAN", "program": "dft", "known_error": "In our tests on 74 crystals, none a known magnet or with a U, 83 quadrupole couplings lay typically 10% from the measured ones, but small ones can be far off, and in four salts with nearly degenerate d orbitals Fe's Mössbauer splittings were mostly 1.6 to 3 times too large."}, "notes": ["The gradients are for atoms at rest. Vzz is the tensor's principal value of largest size. A coupling is the size of eQVzz/h, for the isotope's tabulated quadrupole moment Q (Stone, IAEA, INDC(NDS)-0833, 2021). A site's number counts its element's sites in the structure's order.", "Spin–orbit coupling is left out, which can move the gradients at and beside Pb. In our tests it moved some heavy elements' by next to nothing, and Bi's in Bi₂Se₃ by over half.", "We haven't compared a gradient at Pb1, Pb2 and Pb3 with measurement, so the known error doesn't cover it.", "The gradients are those of the magnetic state, whose order, uneven filling of the orbitals or slight distortion can give a site a gradient or an asymmetry that the structure's symmetry forbids. Where it makes a site's atoms differ, the largest is given. An NQR line leaves out the hyperfine field of that order, which would split it.", "The remaining notes are on the crystal's structure and ground state.", "r²SCAN can choose the wrong magnetic order, or give one to a crystal that really has none."], "caution": "Some of these results are doubtful; see the notes after them.", "structure": {"cell": {"a": 24.939, "b": 5.447, "c": 14.182, "beta": 101.98}, "sites": [["Pb", "4e", 0, 0.0643, 0.25], ["Pb", "8f", 0.1086, 0.4331, 0.6772], ["Pb", "8f", 0.2309, 0.016, 0.1309], ["Cu", "4a", 0, 0, 0], ["Se", "8f", 0.0445, 0.4873, 0.9172], ["Se", "8f", 0.1653, 0.0093, 0.3254], ["Cl", "8f", 0.1103, 0.0205, 0.5392], ["Cl", "8f", 0.2067, 0.4975, 0.0392], ["O", "8f", -0.0001, 0.2392, 0.892], ["O", "8f", 0.0055, 0.2869, 0.0883], ["O", "8f", 0.0616, 0.4571, 0.3107], ["O", "8f", 0.1005, 0.0502, 0.765], ["O", "8f", 0.1855, 0.2527, 0.2654], ["O", "8f", 0.1957, 0.2236, 0.7709]], "relaxed_in": "r²SCAN", "starting_structure": "a measured one from the Crystallography Open Database"}, "values": {"sites": {"Pb1": {"Vzz_1e21_V_per_m2": 3.27, "asymmetry": 0.62}, "Pb2": {"Vzz_1e21_V_per_m2": -14.4, "asymmetry": 0.48}, "Pb3": {"Vzz_1e21_V_per_m2": -7.13, "asymmetry": 0.97}, "Cu": {"Vzz_1e21_V_per_m2": -17.2, "asymmetry": 0.13, "Vzz_axis": "at 87° to its shortest bond (to O)", "isotope": "63Cu", "quadrupole_coupling_size_MHz": 91.5, "highest_NQR_line_MHz": 45.9}, "Se1": {"Vzz_1e21_V_per_m2": -35.0, "asymmetry": 0.1}, "Se2": {"Vzz_1e21_V_per_m2": -36.3, "asymmetry": 0.17}, "Cl1": {"Vzz_1e21_V_per_m2": -5.09, "asymmetry": 0.55, "isotope": "35Cl", "quadrupole_coupling_size_MHz": 10.1, "highest_NQR_line_MHz": 5.27}, "Cl2": {"Vzz_1e21_V_per_m2": -3.67, "asymmetry": 0.18, "isotope": "35Cl", "quadrupole_coupling_size_MHz": 7.25, "highest_NQR_line_MHz": 3.65}, "O1": {"Vzz_1e21_V_per_m2": 13.0, "asymmetry": 0.35, "isotope": "17O", "quadrupole_coupling_size_MHz": 8.06, "highest_NQR_line_MHz": 2.36}, "O2": {"Vzz_1e21_V_per_m2": 13.3, "asymmetry": 0.33, "isotope": "17O", "quadrupole_coupling_size_MHz": 8.24, "highest_NQR_line_MHz": 2.42}, "O3": {"Vzz_1e21_V_per_m2": 14.9, "asymmetry": 0.17, "isotope": "17O", "quadrupole_coupling_size_MHz": 9.21, "highest_NQR_line_MHz": 2.75}, "O4": {"Vzz_1e21_V_per_m2": 14.0, "asymmetry": 0.37, "isotope": "17O", "quadrupole_coupling_size_MHz": 8.65, "highest_NQR_line_MHz": 2.53}, "O5": {"Vzz_1e21_V_per_m2": 12.6, "asymmetry": 0.14, "isotope": "17O", "quadrupole_coupling_size_MHz": 7.81, "highest_NQR_line_MHz": 2.34}, "O6": {"Vzz_1e21_V_per_m2": 12.4, "asymmetry": 0.12, "isotope": "17O", "quadrupole_coupling_size_MHz": 7.69, "highest_NQR_line_MHz": 2.3}}}, "ground_state": {"method": "r²SCAN", "program": "dft", "energy_above_hull_meV_per_atom": 0, "magnetic_order": "antiferromagnetic"}, "notes_on_the_results": {"notes": ["By Löwdin's projections, Cu's d orbitals hold 9.28 electrons, and dxy + dx²−y² − (dxz + dyz)/2 − dz² is −0.63, with z along the axis of Vzz. These counts move charge from anions to cations, so they compare only between sites with like neighbours, and to about 0.03 electron. A positive imbalance makes Vzz more positive, but uneven p orbitals, which aren't counted, often outweigh it.", "Where the asymmetry is near 1, Vzz's sign and axis say little.", "The remaining notes are on the crystal's structure and ground state.", "Without a U, the gap in r²SCAN of a compound with moments on an open d shell can be several times too narrow."]}, "run_times": {"this_property": ["r²SCAN single point with electric field gradients (104 atoms, 30 k-points, spin-polarised): 4.5 min on 32 vCPUs (AMD EPYC).", "r²SCAN single point (104 atoms, 30 k-points, spin-polarised): 8.1 min on 32 vCPUs (AMD EPYC).", "Together these used 6.7 vCPU-hours."]}}